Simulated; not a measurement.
{"film": "amorphous In–Ga oxide (In:Ga = 3:1)", "defect": "an added H₂ molecule", "method": "Plane-wave PAW DFT in our DFT code, at the one k-point (¼, ¼, ¼) and at the film's own fixed lattice. r²SCAN found the structures, with the middle of a smooth cutoff at 330 eV in the searches and then at 540 eV. HSE06, DD-PBE0 and HISS are single points at those structures, at 510 eV. DD-PBE0 has 1/ε∞ = 0.255 of exact exchange, by the film's calculated ε∞, and HISS is a double range-separated hybrid. An even number of electrons was relaxed without spin, and then tested for a lower magnetic state in r²SCAN, but in the hybrids only at saddles with a narrow gap. \"HSE06, relaxed\" is no single point, but has each structure converged again in HSE06. At each charge DFT relaxed starting structures about the site, and for a full shell that stayed there a learned potential proposed more. The lowest form at the site was taken, which needn't be the lowest in the cell. Where hops were searched, it then settled, step by step, into any lower minimum that it reaches with its electrons kept, either over less than 0.2 eV or, if that minimum is no hop away, by a way no higher than its lowest hop. Values are for the settled form unless they say otherwise. Only intact H₂ was searched, and a split pair may lie lower. Its turning is treated as a harmonic vibration, which is crude in a wide void. A formation energy has the Fermi level at the conduction edge, counts O from ½O₂ and H from ½H₂ at rest, and has Kumagai and Oba's correction for a charge's images. A level (q/q′) is the Fermi level at which those charges tie. Levels are counted from the same method's conduction edge in the perfect cell, with its atoms at rest, so a negative one is in the gap and a positive one in the band. A hop moves an O or H by over 1.5 Å to another site, or changes what an H is bonded to. It keeps any trapped electrons at every minimum and saddle on its way, and in r²SCAN has a barrier back of at least 0.15 eV. Its barrier is r²SCAN's highest saddle over the start, with no zero-point energy or correction for images. Where it has several, those within 0.1 eV of that one were tested too, and some lower ones, as where its prefactor is large. Its rate adds the waiting time over any of them that lengthens the wait by a quarter or more in some method. An untested one may still be the slowest. A rate is along that one way, and counts no time in any minimum but the start. A hop's end may fall further. A single hop may be undone, so these aren't the activation energies of diffusion. Rates are from harmonic transition-state theory with quantum modes and no thermal expansion, times Skodje and Truhlar's tunnelling factor for a parabolic barrier. A prefactor is one saddle's rate divided by exp(−barrier/kT), so it includes the zero-point energy, which the barrier leaves out. Every method's rate has r²SCAN's prefactor, in which any other mode within 15 cm⁻¹ of zero counts as 15. A site that has no such form, as one that traps nothing, has no value. A hop is a site's lowest of its sort in r²SCAN, even where the defect would sooner ionise. A site has no value where none of that sort was converged, and may have none where its search suggests a lower one, so those that have one needn't be typical. Nor has it one in a method in which the hop is shallow, with a filled level at its start or a counted saddle over the conduction edge or within 0.3 eV of it. Two sites of a cell that give the same values, as where they lead to one form, count once. Each quantity is over the sites that have it in all the methods shown, and a method that lacks over a fifth of its sites isn't shown. Sites are grouped by the metals about the vacant site, the hydroxyl's O or the hydride, and for a level about the O that was taken out.", "film's_making": "The film is modelled by 8 cubic, periodic and stoichiometric cells of 180 atoms, with no surface and no hydrogen of their own. A learned potential cooled each from a melt, at 10 K/ps from 1,900 to 700 K, at no pressure. r²SCAN relaxed the cells to zero pressure, though a cube keeps a shear stress of about 1 GPa, and aged them: it put a vacancy (neutral, and +2) or a proton at each O, or a hydride beside each metal atom, relaxed, undid that and relaxed again, and kept any form that was over 0.04 eV lower with no O–O or metal–metal bond. A wider search can still find lower ones. A sputtered or ALD film isn't made so, and its structure may differ.", "known_errors": {"levels": "At 34 sites r²SCAN's search was repeated with twice the effort and another seed. Of their 60 forms, 49 kept their energy within 0.05 eV. Seven came out lower, by up to 0.4 eV (about 30% of r²SCAN's gap), and four higher, by up to 0.75. Forms in five compositions were relaxed again in cells eight times as large, in r²SCAN at the lower cutoff and with no new search. Some bare vacancies then gave their electrons to the band, and fell by 0.4 to 1.5 eV (30% of r²SCAN's gap or more), so the small cell can hold forms that a film wouldn't. They were all three neutral ones whose filled level lay within 0.3 eV of the conduction edge, three of 13 from there to 0.7, and seven of nine at +1 within 0.6, but none of 13 deeper forms. With electrons kept at the defect, 39 levels moved by 0.05 eV (root mean square; 4% of that gap), and 81 formation energies by 0.06, but 20 others, in which more than five atoms move over 0.5 Å, by 0.18 (15%). At the same structures, 16 r²SCAN levels differed in VASP by 0.04 eV, and 40 formation energies by 0.07 (root mean squares; 3 and 5% of the gap). From each method's conduction edge, 29 levels lay on average 0.57 eV higher in r²SCAN than in the RPA with G₀W₀'s edge, and 0.40 higher in HSE06 (19 and 14% of G₀W₀'s gap). DD-PBE0's and HISS's differed from the RPA's by 2 and 5% of it (root mean squares), though their gaps are 17% wider.", "hops": "At 34 sites r²SCAN's search was repeated with twice the effort and another seed. Of their 50 lowest barriers, 37 stayed within 0.05 eV. The rest moved by a median of 24%, and three several-fold, mostly as the defect began in another form. At the full cutoff and with opposite finite differences, 12 hops' r²SCAN prefactors moved by 0.08 of a decade (root mean square; 20%), but the harmonic approximation itself wasn't tested. Converged again in cells eight times as large, in r²SCAN at the lower cutoff, 61 barriers moved by 0.10 eV (root mean square; 12% of their mean), and most where the defect rearranges the film widely. Nine more had saddles whose filled level lay over r²SCAN's conduction edge or within 0.3 eV of it, and at least four of those ionised. Even with their electrons kept at the defect, the nine fell by 25% on average (17% in HSE06 at those structures), and two by over 75%. At the same structures, 31 r²SCAN barriers differed in VASP by 0.05 eV (root mean square; 6%). Against the RPA at the same structures, 36 barriers of defects with H were on average 12% lower in r²SCAN, and 7 to 8% in HSE06 and DD-PBE0, while HISS's scattered by 12%. For 24 of bare vacancies, the root mean square difference was 5% in HSE06 and DD-PBE0, 10% in r²SCAN and 14% in HISS."}, "lab_check": {"levels": "We found no measured energy of H₂ in such a film, so that is unchecked. In crystalline ZnO, r²SCAN's harmonic H–H stretch was 1.4% under the one that measured lines imply.", "hops": "We found no measured barrier or rate that is known to be this defect's, so these values are unchecked. Models of films' anneals and transistors' drift that were built on like calculations have missed their tests against measurements."}, "density_g/cm³": 6.51, "sites": "8 in 8 cells, each chosen beside its cell's widest void", "mean_gap_eV": {"r²SCAN": 1.3, "HSE06": 2.27, "DD-PBE0": 3.01, "HISS": 3.22, "HSE06, relaxed": 2.33}, "the formation energy at charge 0, where H₂ stays whole, in eV": {"sites": 7, "mean": {"r²SCAN": 0.24, "HSE06": 0.35, "DD-PBE0": 0.34, "HISS": 0.28, "HSE06, relaxed": 0.34}, "standard_deviation": {"r²SCAN": 0.07, "HSE06": 0.07, "DD-PBE0": 0.07, "HISS": 0.08, "HSE06, relaxed": 0.06}, "least": {"r²SCAN": 0.14, "HSE06": 0.24, "DD-PBE0": 0.23, "HISS": 0.17, "HSE06, relaxed": 0.24}, "most": {"r²SCAN": 0.34, "HSE06": 0.42, "DD-PBE0": 0.41, "HISS": 0.42, "HSE06, relaxed": 0.42}}, "the barrier of the lowest hop found at charge 0 (from H₂ to one H on metal and a hydroxyl), in eV": {"sites": 7, "mean": {"r²SCAN": 0.59, "HSE06": 0.61, "DD-PBE0": 0.62, "HISS": 0.73, "HSE06, relaxed": 0.62}, "standard_deviation": {"r²SCAN": 0.16, "HSE06": 0.14, "DD-PBE0": 0.14, "HISS": 0.19, "HSE06, relaxed": 0.12}, "least": {"r²SCAN": 0.32, "HSE06": 0.44, "DD-PBE0": 0.45, "HISS": 0.46, "HSE06, relaxed": 0.45}, "most": {"r²SCAN": 0.84, "HSE06": 0.77, "DD-PBE0": 0.78, "HISS": 0.97, "HSE06, relaxed": 0.76}}, "log10 of the rate per second of the lowest hop found at charge 0 (from H₂ to one H on metal and a hydroxyl), at 100 °C": {"sites": 7, "mean": {"r²SCAN": 5.8, "HSE06": 5.6, "DD-PBE0": 5.4, "HISS": 3.9, "HSE06, relaxed": 5.4}, "standard_deviation": {"r²SCAN": 2.4, "HSE06": 1.6, "DD-PBE0": 1.6, "HISS": 1.8, "HSE06, relaxed": 1.6}}, "log10 of the rate per second of the lowest hop found at charge 0 (from H₂ to one H on metal and a hydroxyl), at 250 °C": {"sites": 7, "mean": {"r²SCAN": 7.7, "HSE06": 7.5, "DD-PBE0": 7.4, "HISS": 6.4, "HSE06, relaxed": 7.4}, "standard_deviation": {"r²SCAN": 1.8, "HSE06": 1.2, "DD-PBE0": 1.2, "HISS": 1.2, "HSE06, relaxed": 1.1}}, "log10 of the rate per second of the lowest hop found at charge 0 (from H₂ to one H on metal and a hydroxyl), at 400 °C": {"sites": 7, "mean": {"r²SCAN": 8.8, "HSE06": 8.6, "DD-PBE0": 8.5, "HISS": 7.7, "HSE06, relaxed": 8.5}, "standard_deviation": {"r²SCAN": 1.4, "HSE06": 0.9, "DD-PBE0": 0.9, "HISS": 0.9, "HSE06, relaxed": 0.9}}, "the barrier of the lowest hop found at charge 0 (H₂ moves to another place), in eV": {"sites": 7, "mean": {"r²SCAN": 0.79, "HSE06": 0.75, "DD-PBE0": 0.75, "HISS": 0.74, "HSE06, relaxed": 0.76}, "standard_deviation": {"r²SCAN": 0.69, "HSE06": 0.65, "DD-PBE0": 0.65, "HISS": 0.65, "HSE06, relaxed": 0.65}, "least": {"r²SCAN": 0.21, "HSE06": 0.24, "DD-PBE0": 0.24, "HISS": 0.22, "HSE06, relaxed": 0.24}, "most": {"r²SCAN": 2.19, "HSE06": 2.09, "DD-PBE0": 2.09, "HISS": 2.07, "HSE06, relaxed": 2.09}}, "log10 of the rate per second of the lowest hop found at charge 0 (H₂ moves to another place), at 100 °C": {"sites": 7, "mean": {"r²SCAN": 1.6, "HSE06": 2.1, "DD-PBE0": 2.1, "HISS": 2.2, "HSE06, relaxed": 2.0}, "standard_deviation": {"r²SCAN": 9.6, "HSE06": 9.0, "DD-PBE0": 9.0, "HISS": 9.0, "HSE06, relaxed": 9.0}}, "log10 of the rate per second of the lowest hop found at charge 0 (H₂ moves to another place), at 250 °C": {"sites": 7, "mean": {"r²SCAN": 4.7, "HSE06": 5.1, "DD-PBE0": 5.1, "HISS": 5.2, "HSE06, relaxed": 5.0}, "standard_deviation": {"r²SCAN": 6.8, "HSE06": 6.5, "DD-PBE0": 6.5, "HISS": 6.4, "HSE06, relaxed": 6.4}}, "log10 of the rate per second of the lowest hop found at charge 0 (H₂ moves to another place), at 400 °C": {"sites": 7, "mean": {"r²SCAN": 6.5, "HSE06": 6.7, "DD-PBE0": 6.7, "HISS": 6.8, "HSE06, relaxed": 6.7}, "standard_deviation": {"r²SCAN": 5.3, "HSE06": 5.0, "DD-PBE0": 5.0, "HISS": 5.0, "HSE06, relaxed": 5.0}}}